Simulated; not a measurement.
{"formula": "SrZrO3", "space_group": "I4/mcm", "property": "point defect", "of": {"defect": "F on O's site", "site": ["O", "8h", 0.192, 0.692, 0]}, "method": {"name": "r²SCAN supercell at one k-point, searched from several starting structures in PBEsol, corrected for its size, and set against HSE06's band edges", "program": "VASP 6.6.1, with our DFT code for the band edges and the permittivity, and pydefect 0.10.1 for the correction", "known_error": "Twenty donors' levels were 0.15 eV from measured ones on average, but the seven deeper than 0.1 eV were 0.4 off and the worst 1.4; formation energies were 0.5 eV off for Schottky and Frenkel pairs, nearly all in halides, and a like calculation of neutral oxygen vacancies was 0.8 eV off."}, "notes": ["Only the nearest neighbours are listed, so longer bonds may be left out.", "The remaining notes are on the crystal's structure and ground state.", "A real form can lie above another if it is made at high pressure or temperature. DFT can also misrank two forms, as r²SCAN puts rutile above anatase, and hcp Co above bcc.", "The gap in r²SCAN is typically 20 to 30% too narrow, by our tests."], "caution": "Some of these results are doubtful; see the notes after them.", "structure": {"cell": {"a": 5.771, "c": 8.358}, "sites": [["Sr", "4b", 0, 0.5, 0.25], ["Zr", "4c", 0, 0, 0], ["O", "4a", 0, 0, 0.25], ["O", "8h", 0.192, 0.692, 0]], "relaxed_in": "r²SCAN", "starting_structure": "a calculated one from the Materials Project"}, "values": {"stable_charges": null, "transition_levels": null, "formation_energy_with_fermi_level_at_valence_band_top_eV": null, "formation_energy_with_fermi_level_in_mid_gap_eV": null}, "ground_state": {"method": "r²SCAN", "program": "our DFT code", "energy_above_hull_meV_per_atom": 10, "magnetic_order": "none"}, "notes_on_the_results": {"notes": ["Charges from +1 to −1 were calculated, in a supercell of 60 atoms whose images lie 10.0 Å apart. There, at one mean-value k-point, away from Γ, VASP relaxed ten defect structures with PBEsol, and then, with r²SCAN, the best at each charge that the defect held. A relaxation stops, often at its first step in the second functional, once it is predicted to gain under 4 meV more in the first or 8 meV in the second, and that gain is counted. One that runs out of steps may have up to 50 meV left. The size correction (after Kumagai and Oba) uses a static permittivity of 30 to 52 by axis. Of two sites it is on the one that is lowest at a charge of +1, by 0.19 eV in PBEsol. Its other charges were started only there, and on another site its levels may differ.", "The band edges are HSE06's, by our DFT code, 5.2 eV apart. Aligned by the mean electrostatic potential, HSE06's valence-band top lies 0.71 eV below r²SCAN's, and its conduction-band bottom 0.29 eV above r²SCAN's, whose gap is 4.22 eV with the supercell's settings. Unless it is said below, a deep level stays put while those edges move, so its depth changes by that edge's shift.", "The defect's levels aren't settled, since the perfect crystal itself gains by the distortion that the defect sets off.", "What follows is what came out all the same, and none of it is settled. Started from the distortion around one of the defect's states, the perfect supercell falls by 0.21 eV in PBEsol, and each state's energy may hold a gain of that kind. As the Fermi level rises through the gap, the defect's charge goes from +1 to 0. (+1/0) is shallow: no deeper state of its electron was found, and a hydrogen-like model with a calculated band mass of 0.77 free-electron masses binds it by under 0.01 eV.", "At a charge of +1, it has 2 Zr at 2.25 Å and 2 Sr at 2.52 to 2.90 Å, where O had 2 Zr at 2.09 Å and 2 Sr at 2.61 Å, and lies 0.3 Å off the site.", "At a charge of −1 it can rearrange, but the best such structure that was found misses being stable by 0.44 eV where it comes nearest: it has 2 Zr at 2.28 Å, 2 Sr at 2.39 to 2.48 Å and 2 O at 2.58 Å, where O had 2 Zr at 2.09 Å and 2 Sr at 2.61 Å (of which 1 Sr is now 3.90 Å away), and lies 1.3 Å off the site.", "Formation energy, not settled: −1.37 eV with the Fermi level in mid-gap (−3.98 eV at the valence-band top and 1.23 eV at the conduction-band bottom), under the conditions of growth that favour the defect most, with chemical potentials, counted from the elements at 0 K, of −5.77 eV for F and −5.46 eV for O, in equilibrium with solid SrF₂ from the Materials Project and solid ZrO (structure by analogy). Where the energy is below zero, the defect would form until it had moved the Fermi level.", "The remaining notes are on the crystal's structure and ground state.", "The crystal lies 10 meV per atom above another structure of this formula, a measured one (COD 1528398) in space group Pnma."]}, "run_times": {"this_property": ["Our DFT code, r²SCAN single point (10 atoms, 75 k-points): 4 s on 4 vCPUs (AMD EPYC).", "Our DFT code, HSE06 single point with band energies (10 atoms, 75 k-points, bands at 3 k-points): 31 s on 16 vCPUs (AMD EPYC).", "Our DFT code, r²SCAN single point with band energies (10 atoms, 5×5×5 k-mesh, bands at 4 k-points): 5 s on 4 vCPUs (AMD EPYC).", "Our DFT code, r²SCAN DFPT Γ-point phonons, permittivity and Born charges with their ground state (10 atoms, 75 k-points, further k-points of its own for the field's response): 15 s on 16 vCPUs (AMD EPYC).", "pydefect, finite-size charge corrections, 12 runs: 1 to 3 s each on 4 vCPUs (AMD EPYC), summing to 24 s.", "Its runs, timed or not, include those on the perfect crystal, and any on an element, but not those behind its hull of competing phases."]}}